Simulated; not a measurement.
{"formula": "Mn2CrO6", "space_group": "P-31m", "property": "electric field gradients and quadrupole couplings", "method": {"name": "r²SCAN+U (U = 1.7 eV on Mn and 1 eV on Cr)", "program": "dft", "known_error": "In our tests on 74 crystals, none a known magnet or with a U, 83 quadrupole couplings lay typically 10% from the measured ones, but small ones can be far off, and in four salts with nearly degenerate d orbitals Fe's Mössbauer splittings were mostly 1.6 to 3 times too large."}, "notes": ["The gradients are for atoms at rest. Vzz is the tensor's principal value of largest size. A coupling is the size of eQVzz/h, for the isotope's tabulated quadrupole moment Q (Stone, IAEA, INDC(NDS)-0833, 2021).", "The remaining notes are on the crystal's structure and ground state.", "r²SCAN+U can choose the wrong magnetic order, or give one to a crystal that really has none."], "caution": "Some of these results are doubtful; see the notes after them.", "values": {"sites": {"Mn": {"Vzz_1e21_V_per_m2": 0.2, "asymmetry": 0.0, "Vzz_axis": "along c", "isotope": "55Mn", "quadrupole_coupling_size_MHz": 1.61, "highest_NQR_line_MHz": 0.483}, "Cr": {"Vzz_1e21_V_per_m2": 2.29, "asymmetry": 0.0, "isotope": "53Cr", "quadrupole_coupling_size_MHz": 8.3, "highest_NQR_line_MHz": 4.15}, "O": {"Vzz_1e21_V_per_m2": -6.93, "asymmetry": 0.3, "isotope": "17O", "quadrupole_coupling_size_MHz": 4.29, "highest_NQR_line_MHz": 1.27}}}, "structure": {"cell": {"a": 4.772, "c": 4.212}, "sites": [["Mn", "2c", "1/3", "2/3", 0], ["Cr", "1b", 0, 0, 0.5], ["O", "6k", 0.3379, 0, 0.2424]], "relaxed_in": "r²SCAN+U (U = 1.7 eV on Mn and 1 eV on Cr)", "starting_structure": "a calculated one from the Open Quantum Materials Database"}, "ground_state": {"method": "r²SCAN+U", "program": "dft", "energy_above_hull_meV_per_atom": 63, "magnetic_order": "ferrimagnetic", "kind_of_order_is_decided_in_this_method": false}, "notes_on_the_results": {"notes": ["By Löwdin's projections, Mn's d orbitals hold 4.97 electrons, and dxy + dx²−y² − (dxz + dyz)/2 − dz² is −0.03, with z along the axis of Vzz. These counts move charge from anions to cations, so they compare only between sites with like neighbours, and to about 0.03 electron. A positive imbalance makes Vzz more positive, but uneven p orbitals, which aren't counted, often outweigh it.", "At Cr and O, a coarser mesh of k-points may change the gradient by up to a quarter, or by 0.04 × 10²¹ V/m² where it is small.", "The gradients are those of the magnetic state, whose order, uneven filling of the orbitals or slight distortion can give a site a gradient or an asymmetry that the structure's symmetry forbids. Where it makes a site's atoms differ, the largest is given. Vzz runs from −0.13 to +0.20 at Mn. An NQR line leaves out the hyperfine field of that order, which would split it.", "The remaining notes are on the crystal's structure and ground state.", "The magnetic order is undecided, since the lowest states are too close to rank with confidence.", "The Cr ions lie on a symmetry axis and, by a rough count from the net moment, may have their d level partly filled, and no run started from a Jahn–Teller distortion that alternates from ion to ion. So r²SCAN+U could have missed a gap that needs such a distortion, or an order of the orbitals or charges.", "The electrons with a U may settle in several states, and this is the lowest that a search found in this cell.", "The crystal comes out as a metal with its U, which suits insulators: a U favours moments, and an order of charges or orbitals that would open a gap can be missed."]}, "run_times": {"this_property": ["r²SCAN+U single point with electric field gradients, 2 runs (9 atoms, spin-polarised): 63 s (2,535 k-points) and 92 s (5,491 k-points) on 16 vCPUs (AMD EPYC).", "r²SCAN+U single point (9 atoms, 1,200 k-points, spin-polarised): 29 s on 16 vCPUs (AMD EPYC).", "Together these used 49 vCPU-minutes."]}}